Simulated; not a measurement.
{"what": "The passage of one Cr atom through monolayer GaSe with no defect.", "series": ["Metals through monolayer GaSe with no defect (the metal changes)", "Cr through openings in monolayer GaSe (the opening changes)", "Cr through sheets with no defect (the sheet changes)"], "method": "Plane-wave PAW DFT in our DFT code, with a smooth cutoff about 480 eV, Gaussian smearing of 0.01 eV, a dipole correction and a search for lower electronic states at each minimum and top. Structures, and every value that names no other method, are from r²SCAN+rVV10 on Γ alone, at its own lattice constant. The values of HSE06+rVV10, rev-vdW-DF2, RPBE are single points at those structures, and not their own minima or saddles. HSE06's rVV10 has our DFT code's own fitted damping. RPBE has no dispersion. Each value under energies includes the change that r²SCAN+rVV10 gave on a Γ-centred 3×3 k-mesh. The periodic cell is neutral, with one guest, and the sheet free-standing, with no substrate, metal film or field. Energies are static, with no zero-point or thermal terms, and with collinear spin and no spin–orbit coupling.", "search": "The learned potential PET-MAD-S 1.6 proposed the structures: it dropped the atom on up to ten spots of each face (or of one, where they're alike) and put it at 16 random places in the sheet, all within 2.8 Å of the cell's middle, and relaxed 4 ways through, of which 2 had their minima relaxed in DFT. The minima and tops given here were then relaxed in r²SCAN+rVV10, with every atom free and the cell fixed, the tops by a climbing elastic band. The atom was also dropped on any of the usual sites that those lacked in r²SCAN+rVV10 itself. The path is the lowest over all those hops, which may be joined through copies by symmetry. Hops that looked far lower than the highest weren't climbed. No path was tried on which the atom stays behind in place of one of the sheet's, so a lower route may exist.", "lab_check": "The barriers are unchecked, as we found no measured one for a metal's passage through a known opening. Against related measurements, mostly on supported sheets or bulk crystals, r²SCAN+rVV10 missed two of our marks. Taking a top under the free atom's energy plus 0.3 eV as passable, it gave 4 of 5 reported outcomes (3 of them inferred with DFT's help), but not the only one that was blocked, Au at bilayer silica. For K on graphene it gave a binding 46% (0.46 eV) stronger, and a height just over 7% lower, than those on graphite, against marks of 25% and 7%. It met our marks on 6 bond lengths in graphene's holes (1.2% off on average; 4 are EXAFS fits of N-doped carbon powders) and on adatoms' sites and magnetism (5 of 6 right, but not Co's site).", "known_errors": "The search can miss a lower path or minimum. A second one, with other random starts and twice the effort, moved 5 of 58 random cases' barriers by over 0.1 eV: one down by 0.4 eV (53%), and four up by 8 to 14%. Another learned potential led DFT to a barrier over 0.1 eV lower in 2 of 27 (by 4 to 5%), and to such a deeper minimum in 1 of 28 (by 7% of its binding). Cells about twice as large moved 10 barriers by 0.05 eV on average (1.5% of their mean, but 45% of the smallest), and their binding energies by up to 7%, though the cases that depend most on the k-mesh weren't among them. In 4 cases VASP, on the same structures, differed by up to 0.02 eV in the barrier (at most 8%) and up to 0.13 eV in the binding energy (29% of that one).", "definitions": "A minimum counts if the guest has pulled none of the sheet's atoms from its place, or else only where no other was found. A landing is the lowest such one that an atom dropped from that side relaxed into, which can lie within the sheet, or at which the proposed paths stopped at over 2.9 Å from the middle on that side, if the way from there has the same top. A barrier is the path's top over that landing, so it leaves out the energy to get away again afterwards. The binding energy is the free atom's and the empty sheet's, less that of the deepest minimum that counts, which needn't lie on the path. A height is over the sheet's middle plane, as that lies about the atom. The solid metal is antiferromagnetic bcc Cr. An atom is out of its place if it has lost over half of its bonds or, except at a landing, if the guest has taken its site. Such exchanges weren't searched for, and can lie much deeper.", "empty_sheet": {"cell": "Ga32Se32", "unstrained_lattice_constant_A": 3.751, "faces_are_alike": true, "widest_straight_channel_radius_to_the_nuclei_A": 2.17, "cell_moment_muB": {"r²SCAN+rVV10": 0.0, "HSE06+rVV10": 0.0, "rev-vdW-DF2": 0.0, "RPBE": 0.0}, "highest_filled_and_lowest_empty_level_from_the_upper_vacuum_eV": {"r²SCAN+rVV10": [-6.15, -3.47], "HSE06+rVV10": [-6.45, -3.37]}}, "free_atom_moment_muB": {"r²SCAN+rVV10": 6.0, "HSE06+rVV10": 6.0, "rev-vdW-DF2": 6.0, "RPBE": 6.0}, "outcome": "A trap lies on the path, out of which the atom has to climb about 1.0 eV in r²SCAN+rVV10, more than the barrier from above.", "energies": {"barrier_from_above_eV": {"r²SCAN+rVV10": 0.66, "HSE06+rVV10": 0.75, "rev-vdW-DF2": 0.52, "RPBE": 0.65}, "binding_energy_eV": {"r²SCAN+rVV10": 1.25, "HSE06+rVV10": 0.94, "rev-vdW-DF2": 1.6, "RPBE": 0.99}, "top_over_the_free_atom_eV": {"r²SCAN+rVV10": -0.22, "HSE06+rVV10": 0.04, "rev-vdW-DF2": -0.62, "RPBE": 0.06}, "top_over_the_deepest_minimum_eV": {"r²SCAN+rVV10": 1.04, "HSE06+rVV10": 0.98, "rev-vdW-DF2": 0.98, "RPBE": 1.05}, "deepest_minimum_over_the_solid_metal_eV": {"r²SCAN+rVV10": 2.49}, "top_over_the_solid_metal_eV": {"r²SCAN+rVV10": 3.53}}, "agreement": {"barrier_from_above": "The 4 functionals span 0.23 eV (35% of r²SCAN+rVV10's value), and agree on the sign.", "binding_energy": "The 4 functionals span 0.66 eV (53% of r²SCAN+rVV10's value), and agree on the sign.", "top_over_the_free_atom": "The 4 functionals span 0.68 eV (309% of r²SCAN+rVV10's value), and differ in sign."}, "landing_from_above": {"height_A": 2.73, "nearest_neighbours_A": {"Ga": [2.41], "Se": [2.41, 2.42, 2.66]}, "guest_hirshfeld_moment_muB": 3.72, "guest_bader_charge_e": 0.82, "sheet_bonds_opened": ["Ga–Se from 2.46 to 3.17 Å", "Ga–Se from 2.46 to 3.22 Å"], "largest_move_of_a_sheet_atom_A": 0.71, "cell_moment_muB": {"r²SCAN+rVV10": 4.0, "HSE06+rVV10": 4.0, "rev-vdW-DF2": 4.0, "RPBE": 4.0}, "highest_filled_and_lowest_empty_level_from_the_upper_vacuum_eV": {"r²SCAN+rVV10": [-5.24, -3.59], "HSE06+rVV10": [-5.4, -3.51]}}, "deepest_minimum": {"height_A": -0.0, "nearest_neighbours_A": {"Ga": [2.43, 2.43, 2.75, 2.75, 2.75, 2.75], "Se": [2.55, 2.55]}, "guest_hirshfeld_moment_muB": 3.42, "guest_bader_charge_e": 0.64, "largest_move_of_a_sheet_atom_A": 0.28, "cell_moment_muB": {"r²SCAN+rVV10": 4.0, "HSE06+rVV10": 4.0, "rev-vdW-DF2": 4.0, "RPBE": 4.0}, "highest_filled_and_lowest_empty_level_from_the_upper_vacuum_eV": {"r²SCAN+rVV10": [-4.72, -3.74], "HSE06+rVV10": [-4.8, -3.63]}}, "top_of_the_path": {"height_A": 1.41, "nearest_neighbours_A": {"Ga": [2.31, 2.58, 2.59], "Se": [2.51, 2.52, 2.58]}, "guest_hirshfeld_moment_muB": 3.55, "guest_bader_charge_e": 0.77, "largest_move_of_a_sheet_atom_A": 0.59, "cell_moment_muB": {"r²SCAN+rVV10": 4.0, "HSE06+rVV10": 4.0, "rev-vdW-DF2": 4.0, "RPBE": 4.0}, "highest_filled_and_lowest_empty_level_from_the_upper_vacuum_eV": {"r²SCAN+rVV10": [-4.79, -3.69], "HSE06+rVV10": [-4.89, -3.59]}, "energy_of_bending_the_sheet_alone_eV": 1.89}, "path": {"about": "From above to below, in r²SCAN+rVV10, without the finer mesh. Energies count from the landing from above, and the images' include the smearing's entropy.", "steps": [{"minimum_eV": 0.0, "height_A": 2.73, "nearest_neighbours_A": {"Ga": [2.41], "Se": [2.41, 2.42, 2.66]}}, {"hop": "climbed", "top_eV": 0.63, "images_height_A": [2.73, 2.46, 2.18, 2.37, 2.32, 1.85, 1.41, 1.2, 1.06], "images_eV": [0.0, 0.05, 0.34, 0.12, 0.1, 0.41, 0.63, 0.58, 0.52], "images_cell_moment_muB": [4.0, 4.0, 4.0, 4.0, 4.0, 4.0, 4.0, 4.0, 4.0], "its_dips_relaxed": [{"minimum_eV": 0.0, "height_A": 2.74, "nearest_neighbours_A": {"Ga": [2.41], "Se": [2.41, 2.42, 2.66]}}]}, {"minimum_eV": 0.52, "height_A": 1.06, "nearest_neighbours_A": {"Ga": [2.33, 2.57, 2.58, 2.59], "Se": [2.6, 2.61, 2.68]}}, {"hop": "climbed", "top_eV": 0.57, "images_height_A": [1.06, 0.73, 0.0, 0.01, -0.0, -0.11, -1.06], "images_eV": [0.52, 0.57, -0.37, 0.39, -0.22, -0.13, 0.52], "images_cell_moment_muB": [4.0, 4.0, 4.0, 4.0, 4.0, 4.0, 4.0], "its_dips_relaxed": [{"minimum_eV": -0.38, "height_A": 0.0, "nearest_neighbours_A": {"Ga": [2.43, 2.43, 2.75, 2.75, 2.75, 2.75], "Se": [2.55, 2.56]}}, {"minimum_eV": -0.38, "height_A": 0.0, "nearest_neighbours_A": {"Ga": [2.43, 2.43, 2.75, 2.75, 2.75, 2.75], "Se": [2.55, 2.55]}}]}, {"minimum_eV": 0.52, "height_A": -1.06, "nearest_neighbours_A": {"Ga": [2.33, 2.57, 2.58, 2.59], "Se": [2.6, 2.61, 2.68]}}, {"hop": "climbed", "top_eV": 0.63, "images_height_A": [-1.06, -0.17, -0.0, -0.02, 0.0, -0.57, -1.4, -2.31, -2.76], "images_eV": [0.52, 0.02, -0.36, 0.48, -0.25, 0.54, 0.63, 0.23, 0.0], "images_cell_moment_muB": [4.0, 4.0, 4.0, 4.0, 4.0, 4.0, 4.0, 4.0, 4.0], "its_dips_relaxed": [{"minimum_eV": -0.38, "height_A": 0.0, "nearest_neighbours_A": {"Ga": [2.43, 2.43, 2.75, 2.75, 2.75, 2.76], "Se": [2.55, 2.55]}}, {"minimum_eV": -0.38, "height_A": 0.0, "nearest_neighbours_A": {"Ga": [2.43, 2.43, 2.75, 2.75, 2.75, 2.75], "Se": [2.55, 2.55]}}]}, {"minimum_eV": 0.0, "height_A": -2.73, "nearest_neighbours_A": {"Ga": [2.41], "Se": [2.41, 2.42, 2.66]}}]}, "structures": {"about": "Cartesian positions in Å, from r²SCAN+rVV10, of the guest and of 24 of the sheet's atoms about its way.", "cell": [[15.003, 0.0, 0.0], [-7.501, 12.993, 0.0], [0.0, 0.0, 19.0]], "empty": ["Ga 0.00 2.17 1.22", "Ga 0.00 2.17 -1.22", "Se 1.88 1.08 2.37", "Se 1.88 1.08 -2.37", "Se 0.00 4.33 2.37", "Se 0.00 4.33 -2.37", "Ga 1.88 -1.08 1.22", "Ga 1.88 -1.08 -1.22", "Se 3.75 -2.17 2.37", "Se 3.75 -2.17 -2.37", "Ga 3.75 2.17 1.22", "Ga 3.75 2.17 -1.22", "Se -3.75 -2.17 2.37", "Se -3.75 -2.17 -2.37", "Ga -3.75 2.17 1.22", "Ga -3.75 2.17 -1.22", "Se -1.88 1.08 2.37", "Se -1.88 1.08 -2.37", "Ga 0.00 -4.33 1.22", "Ga 0.00 -4.33 -1.22", "Ga -1.88 -1.08 1.22", "Ga -1.88 -1.08 -1.22", "Se 0.00 -2.17 2.37", "Se 0.00 -2.17 -2.37"], "landing_from_above": ["Cr -0.40 -0.25 2.80", "Ga -0.09 2.26 1.32", "Ga -0.08 2.15 -1.12", "Se 1.87 1.08 2.40", "Se 1.82 1.05 -2.22", "Se 0.05 4.45 2.39", "Se -0.01 4.29 -2.33", "Ga 1.92 -1.21 1.33", "Ga 1.82 -1.14 -1.11", "Se 3.88 -2.18 2.39", "Se 3.71 -2.16 -2.32", "Ga 3.80 2.19 1.23", "Ga 3.74 2.16 -1.19", "Se -3.73 -2.15 2.31", "Se -3.84 -2.21 -2.57", "Ga -3.76 2.18 1.23", "Ga -3.74 2.14 -1.22", "Se -1.96 1.60 2.79", "Se -1.88 1.08 -2.41", "Ga 0.01 -4.34 1.25", "Ga -0.01 -4.30 -1.20", "Ga -1.88 -1.08 1.09", "Ga -2.00 -1.14 -1.34", "Se 0.43 -2.51 2.82", "Se -0.01 -2.17 -2.39"], "deepest_minimum": ["Cr 1.88 0.69 0.00", "Ga -0.04 2.23 1.25", "Ga -0.04 2.23 -1.24", "Se 1.88 1.24 2.49", "Se 1.87 1.25 -2.49", "Se -0.01 4.38 2.37", "Se -0.01 4.38 -2.37", "Ga 1.87 -1.30 1.39", "Ga 1.89 -1.30 -1.39", "Se 3.81 -2.25 2.53", "Se 3.82 -2.26 -2.54", "Ga 3.79 2.23 1.24", "Ga 3.79 2.23 -1.25", "Se -3.74 -2.15 2.35", "Se -3.74 -2.15 -2.35", "Ga -3.75 2.16 1.22", "Ga -3.75 2.16 -1.22", "Se -1.87 1.07 2.37", "Se -1.87 1.07 -2.36", "Ga -0.01 -4.32 1.22", "Ga -0.01 -4.32 -1.22", "Ga -1.81 -1.11 1.23", "Ga -1.81 -1.11 -1.22", "Se -0.07 -2.25 2.54", "Se -0.06 -2.25 -2.53"], "top_of_the_path": ["Cr -0.26 -0.17 1.47", "Ga -0.10 2.39 1.17", "Ga -0.04 2.23 -1.26", "Se 1.85 1.06 2.29", "Se 1.85 1.07 -2.33", "Se 0.03 4.43 2.40", "Se 0.01 4.38 -2.46", "Ga 2.05 -1.29 1.18", "Ga 1.91 -1.15 -1.25", "Se 3.87 -2.20 2.41", "Se 3.79 -2.18 -2.46", "Ga 3.74 2.16 1.15", "Ga 3.76 2.17 -1.27", "Se -4.09 -2.35 2.60", "Se -3.66 -2.11 -2.29", "Ga -3.75 2.19 1.21", "Ga -3.72 2.17 -1.23", "Se -1.91 1.39 2.57", "Se -1.87 1.10 -2.40", "Ga 0.02 -4.34 1.22", "Ga 0.01 -4.31 -1.21", "Ga -2.27 -1.31 1.59", "Ga -1.75 -1.00 -1.01", "Se 0.28 -2.36 2.59", "Se 0.01 -2.16 -2.38"]}, "run_times": ["relaxation with r²SCAN+rVV10 in our DFT code (4 atoms): 10 s on 8 vCPUs (AMD EPYC).", "starting structures, relaxed by the learned potential PET-MAD-S 1.6 (64 atoms): 26 s on 4 vCPUs (AMD EPYC).", "r²SCAN+rVV10 relaxations in our DFT code, with searches for lower electronic states, 17 runs (64 to 65 atoms): 45 to 608 s each on 16 vCPUs (AMD EPYC).", "a search for resting places and paths, by the learned potential PET-MAD-S 1.6 (65 atoms): 500 s on 8 vCPUs (Intel Xeon).", "r²SCAN+rVV10 climbing elastic band in our DFT code, with a search for lower electronic states at its top, 5 runs (65 atoms): 901 to 2,515 s each on 16 vCPUs (AMD EPYC).", "single points in our DFT code, with searches for lower electronic states, by r²SCAN+rVV10, rev-vdW-DF2, RPBE, 5 runs (1 to 65 atoms): 35 to 367 s each on 16 vCPUs (AMD EPYC).", "HSE06+rVV10 single point in our DFT code, started from r²SCAN+rVV10's, with searches for lower electronic states, 5 runs (1 to 65 atoms): 17 to 28 s each on one H200.", "single points in our DFT code, with searches for lower electronic states, by r²SCAN+rVV10 (64 atoms): 56 s on 16 vCPUs (AMD EPYC).", "r²SCAN+rVV10 relaxation of the solid metal in our DFT code (2 atoms): 10 s on 8 vCPUs (AMD EPYC)."]}